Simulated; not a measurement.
{"material": "amorphous Si₆₀Ba₄₀ oxide", "nominal_atomic_percent": {"Ba": 15.38, "O": 61.54, "Si": 23.08}, "how_its_cells_were_made": "The learned potential PET-MAD-S 1.6 cooled 6 melts of about 100 atoms (starting temperature 3700 to 4400 K) at 81 to 96 K/ps, with its pressure corrected to DFT's, to 45% of their starting temperature, and then to 300 K in a few ps. VASP, in r²SCAN+rVV10 without spin, then relaxed each glass's atoms and volume at 0 K. Springs kept the hot anions from pairing. So fast a quench leaves more disorder than a real glass has, and the composition may really crystallise or unmix.", "cells": 6, "density": {"method": "The volume that VASP's r²SCAN+rVV10 gave after the learned potential's quench.", "known_error": "It was 4% from the measured density (root mean square) in 45 oxide glasses and dense films.", "g_per_cm3": 3.92}, "thermal_conductivity": {"method": "Calculated by the harmonic theory of Allen and Feldman, in r²SCAN+rVV10 without spin, by our plane-wave PAW DFT code. That relaxed each cell's atoms again at its volume, to 0.003 eV/Å, and found its force constants by perturbation theory, at 500 eV and Γ. They were interpolated to 4×4×4 wavevectors, with the long-ranged forces of the Born charges. A mode's diffusivity sums its couplings to the others by the heat flux, and we gave that sum's delta function a Gaussian's standard deviation of 1.2 meV, which is four spacings of the lower half of the modes. The modes have Bose–Einstein statistics, and the structure is frozen at every temperature. Anharmonicity, the long free paths of sound waves, any electrons' heat and a film's interfaces are left out.", "known_error": "It usually reads low, and it failed its check on films. For about 55 bulk oxide glasses at room temperature, it gave a median 0.8 of the measured value, and 0.65 to 1.1 for eight in ten. About a quarter of those were measured as diffusivities, which we multiplied by our own heat capacities. For 19 oxide and nitride films the median was 0.8 too, but that range was 0.5 to 1.6, and it predicted the changes between one laboratory's films no better than assuming none. In–Zn and In–Ga–Zn oxides read 0.45 to 0.75, and no oxide of Hf or Zr could be checked. Other temperatures are nearly unchecked, and the cold values can be much lower still, as Si₃N₄'s was at 100 K.", "numerical_tests": "In tests on three to fourteen oxide cells each, other k-points, a higher cutoff or HSE06 moved the value at 300 K by under 2%. Twice the atoms moved Al₂O₃'s by 2%, and SiO₂'s by −1 ± 8%. VASP's force constants, with our own sum, agreed within 3% in two cells.", "cautions": ["Some of these results are doubtful; see the notes after them."], "at_300_k_w_per_m_k": 0.513, "its_standard_error_over_the_cells": 0.01, "by_cell_at_300_k_w_per_m_k": {"1": 0.521, "2": 0.462, "3": 0.508, "4": 0.546, "5": 0.507, "6": 0.537}, "thermal_diffusivity_at_300_k_mm2_per_s": 0.289, "by_temperature_w_per_m_k": {"100 K": 0.31, "150 K": 0.389, "200 K": 0.443, "250 K": 0.483, "300 K": 0.513, "400 K": 0.556, "500 K": 0.583, "600 K": 0.6}, "notes_on_the_results": {"cautions": ["In cells 1, 3, 4 and 6, some interpolated modes away from Γ are imaginary, and are left out."]}}, "minimum_thermal_conductivity": {"method": "Cahill and Pohl's formula, for comparison, with the speeds of sound from Voigt's averages of VASP's r²SCAN+rVV10 elastic constants. For those a learned potential proposed how the ions follow a strain.", "known_error": "For about 75 oxides and nitrides, the value at 300 K was a median 1.0 times the measured one, and 0.7 to 1.6 for eight in ten. Such cells' Young's moduli average about a fifth under the measured ones, so the speeds are probably a tenth low.", "longitudinal_and_transverse_speeds_km_per_s": [4.4, 2.33], "at_300_k_w_per_m_k": 0.74, "at_high_temperature_w_per_m_k": 0.8}, "thermodynamics": {"method": "Our harmonic sums over the same r²SCAN+rVV10 modes of our DFT code, at constant volume.", "known_error": "They weren't checked against measurements. They leave out anharmonicity, expansion, the glass transition and the configurational entropy.", "heat_capacity_j_per_g_k": {"100 K": 0.216, "150 K": 0.297, "200 K": 0.361, "250 K": 0.412, "300 K": 0.454, "400 K": 0.516, "500 K": 0.556, "600 K": 0.584}, "vibrational_entropy_at_300_k_j_per_k_and_mole_of_atoms": 20.3, "zero_point_energy_mev_per_atom": 83.7}, "vibrations": {"method": "Our sums over the same harmonic r²SCAN+rVV10 modes and Allen–Feldman diffusivities of our DFT code, with the cells pooled. A participation ratio is 1 where all atoms share a mode's energy equally.", "known_error": "They weren't checked against measurements. In four cells of various glasses, VASP's wavenumbers agreed within about 5 cm⁻¹ (root mean square). So small a cell describes the lowest band poorly, and overstates a localised mode's participation ratio.", "columns": ["per cent of the modes", "their mean diffusivity in mm²/s", "per cent of the conductivity at 300 K", "their mean participation ratio at Γ", "per cent of the infrared intensity at Γ, by the Born charges of every cell"], "by_wavenumber_per_cm": {"0 to 100": [14.4, 0.484, 35.0, 0.19, 1.5], "100 to 200": [17.0, 0.311, 25.7, 0.37, 6.1], "200 to 300": [11.5, 0.23, 12.0, 0.35, 3.0], "300 to 400": [10.9, 0.215, 9.5, 0.35, 4.4], "400 to 500": [11.6, 0.253, 10.2, 0.42, 11.6], "500 to 600": [4.9, 0.166, 2.5, 0.33, 2.9], "600 to 700": [4.3, 0.125, 1.3, 0.22, 3.1], "700 to 800": [4.4, 0.104, 0.9, 0.18, 4.7], "800 to 900": [2.6, 0.04, 0.2, 0.08, 7.7], "900 to 1000": [7.4, 0.129, 1.1, 0.15, 25.7], "1000 to 1100": [8.9, 0.183, 1.4, 0.18, 24.1], "1100 to 1200": [2.1, 0.18, 0.3, 0.1, 5.1]}}, "dielectric_response": {"method": "Perturbation theory in r²SCAN+rVV10 by our DFT code, on a shifted 2×2×2 mesh, with the ions' part from the harmonic modes at Γ. One soft mode can dominate that part in a cell, so these are medians over every cell.", "known_error": "These weren't themselves checked against measurements. In 356 oxide cells both constants were a median 2% above those of a method in VASP, whose static constant erred by about 25% against measured oxides. That one was 1.6 to 1.8 times too high for five of nine films with much La or Zr, and only 0.4 to 0.6 of the four highest measured constants, those of Nb₂O₅, SrTa₂O₆, LaLuO₃ and a bismuth borate.", "electronic_dielectric_constant": 2.72, "static_dielectric_constant": 9.58, "mean_born_charges_e": {"Ba": 2.63, "O": -1.82, "Si": 3.1}}, "run_times": ["r²SCAN+rVV10 relaxation, perturbation theory with a field and Allen–Feldman sums in our DFT code, 6 runs (99 to 101 atoms): 492 to 580 s each on 16 vCPUs (AMD EPYC)."]}